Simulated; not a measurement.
{"formula": "Li8PtO6", "space_group": "R-3", "property": "dielectric response", "method": {"name": "r²SCAN perturbation theory, at 0 K", "program": "dft", "known_error": "In our tests against measurements, in r²SCAN, electronic permittivities under 5, in transition metals' compounds, were typically 10% off (4 crystals), and static ones under 20 were 4% off (85, mostly measured at room temperature)."}, "notes": ["The indices and the reflectance, at normal incidence, hold well below the gap and above the vibrations, and the polarisability is by Clausius and Mossotti's relation. A single permittivity is a mean over directions, and the single index and the reflectance follow from the mean electronic permittivity. The principal indices are listed lowest first, and the birefringence is their spread.", "Tensors have x along a and y in the plane of a and b, and a Born tensor is that of the atom at its site's listed position, with a row for each direction of the field. An element's sites are numbered in the structure's order.", "The listed frequencies are harmonic, at Γ and transverse, with each degenerate set given once. Stability away from Γ wasn't calculated.", "The values leave out spin–orbit coupling.", "The remaining notes are on the crystal's structure and ground state.", "In our tests on compounds of Rh, Ir, Pd, Pt or Au with oxygen or a halogen, the gap in r²SCAN was typically 30 to 50% narrower than HSE06's, which may itself be too wide."], "structure": {"cell": {"a": 5.391, "c": 14.95}, "sites": [["Li", "6c", 0, 0, 0.3424], ["Li", "18f", 0.0172, 0.3158, 0.2158], ["Pt", "3a", 0, 0, 0], ["O", "18f", 0.0122, 0.3168, 0.0803]], "relaxed_in": "r²SCAN", "starting_structure": "a calculated one from the Materials Project"}, "values": {"static_permittivity": 9.92, "electronic_permittivity": 3.69, "ionic_permittivity": 6.23, "refractive_index": 1.92, "principal_refractive_indices": [1.909, 1.909, 1.945], "birefringence": 0.036, "reflectance_below_the_gap": 0.099, "electronic_polarisability_Å3_per_formula_unit": 14.2, "static_permittivity_tensor": [[9.2, 0, 0], [0, 9.2, 0], [0, 0, 11.4]], "electronic_permittivity_tensor": [[3.64, 0, 0], [0, 3.64, 0], [0, 0, 3.78]], "born_charges_e": [{"site": "Li1", "mean": 1.03, "tensor": [[1.22, -0.02, 0], [0.02, 1.22, 0], [0, 0, 0.65]]}, {"site": "Li2", "mean": 1.04, "tensor": [[1.27, 0.05, -0.19], [0.02, 0.66, 0.15], [0.01, 0.02, 1.19]]}, {"site": "Pt", "mean": 2.33, "tensor": [[2.38, 0.02, 0], [-0.02, 2.38, 0], [0, 0, 2.22]]}, {"site": "O", "mean": -1.77, "tensor": [[-1.58, 0.42, 0.26], [0.44, -1.96, -0.59], [0.31, -0.55, -1.78]]}], "infrared_active_frequencies_cm-1": [242, 251, 295, 333, 339, 382, 398, 464, 479, 533, 573, 576, 616, 626], "permittivity_that_each_adds": [1.19, 1.1, 0.67, 0.13, 0.03, 0.29, 0.14, 0.9, 0.02, 0.0, 0.06, 1.65, 0.01, 0.03], "other_optical_frequencies_cm-1": [198, 217, 293, 388, 395, 422, 424, 462, 529, 539, 564, 625, 656, 664], "highest_polar_longitudinal_frequency_cm-1": 770}, "ground_state": {"method": "r²SCAN", "program": "dft", "energy_above_hull_meV_per_atom": 0, "magnetic_order": "none"}, "notes_on_the_results": {"notes": ["Of the 6.23 that the ions add to the mean permittivity, 1.65 comes from the vibration at 576 cm⁻¹ (kinetic energy 54% O and 44% Li), 1.19 from that at 242 cm⁻¹ (72% Li and 19% O) and 1.10 from that at 251 cm⁻¹ (80% Li and 18% Pt). The polar vibrations' mean frequency, weighted by what each adds and taken over inverse squares, is 324 cm⁻¹.", "The lowest optical vibration's kinetic energy is 55% Li and 45% O, and the highest one's 71% Li and 29% O.", "The structure's symmetry forbids piezoelectricity."]}, "run_times": {"this_property": ["r²SCAN DFPT Γ-point phonons, permittivity and Born charges with their ground state (15 atoms, 5×5×5 k-mesh, further k-points of its own for the field's response): 21 s on 16 vCPUs (AMD EPYC)."]}}